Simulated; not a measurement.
{"material": "amorphous SiO₂/largely crystalline HfO₂ with an oxide layer of 50% Rb and 50% Zr", "family": "dipole layers between amorphous silica and largely crystalline hafnia", "design": {"dopant": "Rb", "codopant": "Zr", "share": 50}, "added_cations_1e14_per_cm2": {"Rb": 3.63, "Zr": 3.63}, "method": "Learned potentials made this structure. NEP89 quenched the two films, and PET-MAD relaxed them, and then, with every mass set to 25 u, melted the middle of the stack at 5000 K, held it at 3200 K for 4.5 ps, cooled it to 1400 K in 9 ps and then to 100 K, and relaxed it. r²SCAN at 500 eV (PAW, Γ point, dipole correction) then relaxed it for up to 12 steps, towards 0.12 eV/Å. Atoms tagged 0 stayed where the potentials put them, and those tagged 2 moved as one body. The undoped stacks' and crystalline oxides' values were calculated beforehand in the DFT code, with the same PAW files. A threshold shift is the vacuum step of a blank, which is the same stack with a layer of HfO₂, less this stack's.", "check_against_measurements": "This method missed its check: for six elements, differences between mean shifts were 0.32 V off, where 0.25 was allowed and predicting no change gives 0.44. That supports a large change's direction, and not its size. The other quantities are unchecked. No measured shift was compared for Rb. No measured shift was compared for Zr.", "limits": "There is no silicon channel, gate metal or fixed charge, and the layer was put at the interface by hand. The potentials have no explicit long-range electrostatics. PET-MAD's energies favour large dipoles more than r²SCAN's do, so it probably exaggerates differences between layers. The slab's free faces can set its gap. The melt's height is fixed by an assumed volume for each oxide, which the added thickness mostly repeats.", "note": "This is one small glass. Its step scatters from glass to glass by 0.6 to 1.2 V, depending on the layer, so only the mean of many is a prediction. A state's shares are as the DFT code divides it among the atoms, and another division would give other shares.", "zero_of_the_shifts": "The blank only adds HfO₂ to HfO₂, which should shift nothing, yet its vacuum step lies 0.26 ± 0.05 V from that of the stack with no layer, for an unknown cause. So the zero of these shifts is unsure by about that much, and those from the blank were mostly more negative than the measured ones.", "threshold_shift_of_all_cells_V": {"mean": -1.13, "standard_error": 0.084, "cells": 127, "mean_from_the_stack_with_no_layer": -0.869}, "r2SCAN": {"vacuum_step_hafnia_less_silica_eV": 0.984, "slab_gap_eV": 3.201, "highest_filled_state_shares": {"O": 0.95, "Si": 0.0, "Hf": 0.05, "Rb": 0.0, "Zr": 0.0}, "lowest_empty_state_shares": {"O": 0.66, "Si": 0.3, "Hf": 0.0, "Rb": 0.02, "Zr": 0.01}, "threshold_shift_V": -2.775, "largest_force_left_eV_per_angstrom": 1.347, "dopants": {"Rb": {"effective_coordination_number": 6.08, "oxygen_bond_angstrom": 2.863, "share_of_its_oxygens_on_Si": 0.63, "share_of_its_oxygens_on_Hf": 0.33}, "Zr": {"effective_coordination_number": 4.53, "oxygen_bond_angstrom": 2.047, "share_of_its_oxygens_on_Si": 0.24, "share_of_its_oxygens_on_Hf": 0.71}}, "Si_O_Si_bridges": 45, "oxygens_on_one_Si": 7, "O_O_bonds": 0}, "structure_from_the_learned_potentials": {"cell_angstrom": [10.5, 10.5, 29.0], "elements": "O O Si O Si O Si O O O O Si O Si O O Si O O O O O O Si O O O O Si O O O Si Si Si O O Si O O Si O Si O O Si Si O O Si O Si Si O Si Si O O O O O O O O O O O Si O O Si Si Hf O O Hf O Hf Hf O O O O O O Hf O Hf O O O O O Hf Hf O Hf Hf O O Hf Hf O O Hf Hf Hf O O Hf O Hf O O O O O O Hf Hf O O O Hf O Hf O O O O O O O O O O O O Hf O O O Hf Hf Rb Zr O Zr O O Zr O Rb O O O Rb Zr O Rb O O", "tags": "111000110001001010101111110011110111101001001100010100001011100110110101222222112212222211212222122111211211212111222212121211211121111121121121111111111111111111", "positions_angstrom": [[7.101, 3.151, 10.442], [3.172, 5.691, 9.984], [0.426, 6.337, 10.778], [10.055, 2.446, 8.921], [4.059, 4.326, 5.971], [10.076, 6.903, 7.763], [3.2, 6.139, 11.548], [7.822, 1.587, 12.319], [9.13, 8.247, 5.884], [6.52, 6.773, 7.726], [8.006, 0.011, 5.816], [4.511, 8.753, 10.5], [5.602, 4.932, 5.905], [1.937, 6.441, 5.663], [1.064, 7.472, 9.739], [5.473, 0.71, 6.553], [4.967, 4.4, 13.772], [7.048, 4.171, 7.958], [7.072, 7.35, 12.249], [9.766, 10.467, 7.669], [8.97, 0.499, 10.166], [5.557, 7.797, 9.795], [3.375, 1.127, 10.696], [4.028, 0.893, 9.208], [5.45, 1.671, 9.024], [9.662, 6.962, 11.574], [3.003, 5.303, 5.125], [2.064, 6.485, 7.288], [8.853, 0.467, 11.807], [6.352, 3.965, 12.898], [2.038, 3.442, 9.339], [4.076, 5.321, 12.642], [3.913, 1.186, 6.397], [8.306, 7.89, 11.395], [6.191, 3.213, 9.104], [3.989, 9.719, 9.275], [1.59, 6.117, 11.917], [9.46, 9.825, 6.179], [4.827, 3.969, 9.54], [7.665, 1.368, 8.011], [1.809, 9.397, 5.92], [8.083, 7.926, 9.768], [6.841, 5.403, 6.902], [6.835, 9.361, 7.929], [8.699, 9.358, 12.002], [0.48, 3.449, 9.866], [6.793, 7.977, 8.785], [0.389, 10.054, 5.395], [3.007, 0.001, 5.688], [4.242, 0.702, 12.086], [3.948, 2.685, 5.679], [3.351, 4.382, 9.045], [1.074, 7.456, 8.124], [0.328, 6.162, 5.358], [9.141, 1.09, 8.685], [9.542, 6.713, 6.236], [1.817, 2.261, 13.384], [3.537, 4.511, 7.452], [4.249, 3.129, 14.475], [5.294, 1.884, 12.06], [0.047, 5.034, 9.891], [3.166, 1.264, 7.843], [1.465, 8.93, 7.483], [9.856, 3.129, 13.932], [3.583, 7.756, 11.427], [2.218, 7.992, 5.158], [10.26, 0.818, 12.519], [6.672, 2.673, 11.96], [8.254, 5.712, 6.123], [0.308, 3.004, 11.383], [6.946, 0.243, 7.059], [0.324, 2.358, 12.898], [9.857, 8.888, 23.438], [2.853, 2.391, 21.869], [8.102, 4.795, 23.864], [8.106, 0.981, 22.349], [9.852, 2.393, 21.866], [4.604, 0.981, 22.352], [2.697, 1.516, 15.073], [8.068, 1.252, 20.28], [2.854, 7.639, 21.852], [1.105, 10.033, 23.87], [8.003, 6.324, 20.198], [8.108, 10.037, 23.87], [9.856, 5.112, 22.05], [6.356, 8.89, 23.442], [6.354, 10.366, 22.06], [1.107, 6.227, 22.332], [4.482, 8.768, 17.21], [2.796, 0.681, 18.392], [4.602, 10.036, 23.875], [1.191, 3.493, 19.226], [9.86, 7.639, 21.85], [2.856, 3.644, 23.45], [6.355, 3.648, 23.446], [8.103, 2.351, 23.822], [2.654, 2.121, 19.739], [9.854, 3.645, 23.448], [9.857, 10.366, 22.054], [3.514, 6.029, 17.576], [4.623, 0.084, 17.995], [8.032, 5.16, 18.392], [4.606, 2.349, 23.826], [9.612, 1.078, 18.086], [6.462, 7.68, 19.725], [1.105, 0.98, 22.348], [7.783, 10.482, 18.784], [7.214, 9.953, 16.961], [1.105, 7.591, 23.808], [9.927, 2.467, 19.635], [1.106, 4.789, 23.866], [3.12, 5.568, 19.435], [9.964, 8.593, 15.914], [1.279, 6.34, 20.104], [6.355, 5.112, 22.044], [8.108, 7.597, 23.804], [6.35, 2.392, 21.865], [2.857, 5.109, 22.052], [0.39, 10.099, 16.911], [8.106, 6.23, 22.33], [3.499, 0.289, 13.405], [4.607, 4.794, 23.866], [4.048, 3.757, 19.578], [2.855, 8.888, 23.44], [0.926, 1.192, 20.308], [8.144, 9.393, 15.426], [1.101, 2.346, 23.823], [4.698, 6.507, 20.178], [4.409, 1.384, 16.339], [0.51, 8.928, 18.513], [6.357, 7.642, 21.851], [6.844, 9.98, 13.983], [4.301, 7.655, 14.629], [5.94, 9.579, 19.319], [6.255, 1.535, 18.171], [9.461, 0.487, 15.525], [4.609, 7.596, 23.804], [6.897, 7.684, 15.198], [6.094, 2.814, 19.715], [2.855, 10.364, 22.056], [9.597, 6.384, 18.104], [4.638, 1.326, 20.186], [4.606, 6.228, 22.331], [10.108, 7.554, 19.556], [8.318, 5.477, 14.283], [5.007, 7.04, 16.474], [6.567, 6.728, 17.935], [9.534, 2.44, 15.894], [5.082, 9.784, 11.628], [8.128, 3.661, 19.752], [5.765, 2.962, 16.297], [5.515, 5.122, 15.129], [1.033, 5.263, 16.601], [6.23, 4.067, 17.957], [1.104, 2.321, 16.06], [9.193, 3.884, 17.26], [1.708, 8.396, 13.98], [5.851, 8.37, 13.635], [8.356, 8.754, 19.552], [1.142, 10.128, 10.349], [1.968, 10.286, 15.752], [7.42, 2.599, 15.506]]}, "structure_after_r2SCAN": {"cell_angstrom": [10.5, 10.5, 29.0], "elements": "O O Si O Si O Si O O O O Si O Si O O Si O O O O O O Si O O O O Si O O O Si Si Si O O Si O O Si O Si O O Si Si O O Si O Si Si O Si Si O O O O O O O O O O O Si O O Si Si Hf O O Hf O Hf Hf O O O O O O Hf O Hf O O O O O Hf Hf O Hf Hf O O Hf Hf O O Hf Hf Hf O O Hf O Hf O O O O O O Hf Hf O O O Hf O Hf O O O O O O O O O O O O Hf O O O Hf Hf Rb Zr O Zr O O Zr O Rb O O O Rb Zr O Rb O O", "tags": "111000110001001010101111110011110111101001001100010100001011100110110101222222112212222211212222122111211211212111222212121211211121111121121121111111111111111111", "positions_angstrom": [[7.227, 3.336, 10.31], [3.166, 5.792, 9.888], [0.451, 6.281, 10.729], [10.055, 2.446, 8.921], [4.059, 4.326, 5.971], [10.076, 6.903, 7.763], [3.218, 6.317, 11.429], [8.14, 2.022, 12.246], [9.13, 8.247, 5.884], [6.52, 6.773, 7.726], [8.006, 0.011, 5.816], [4.551, 8.849, 10.412], [5.602, 4.932, 5.905], [1.937, 6.441, 5.663], [1.021, 7.489, 9.732], [5.473, 0.71, 6.553], [5.143, 4.762, 13.593], [7.048, 4.171, 7.958], [7.148, 7.628, 12.13], [9.766, 10.467, 7.669], [8.862, 0.624, 10.212], [5.554, 7.804, 9.779], [3.493, 1.18, 10.706], [4.069, 0.958, 9.184], [5.461, 1.772, 8.974], [9.598, 6.715, 11.49], [3.003, 5.303, 5.125], [2.064, 6.485, 7.288], [8.822, 0.476, 11.943], [6.47, 4.247, 12.692], [2.12, 3.419, 9.302], [4.174, 5.6, 12.497], [3.913, 1.186, 6.397], [8.474, 7.914, 11.26], [6.201, 3.285, 9.089], [4.051, 9.802, 9.189], [1.631, 6.176, 11.869], [9.46, 9.825, 6.179], [4.854, 4.054, 9.561], [7.665, 1.368, 8.011], [1.809, 9.397, 5.92], [8.137, 7.881, 9.656], [6.841, 5.403, 6.902], [6.835, 9.361, 7.929], [9.297, 9.26, 11.666], [0.555, 3.406, 9.814], [6.793, 7.977, 8.785], [0.389, 10.054, 5.395], [3.007, 0.001, 5.688], [4.523, 0.842, 11.984], [3.948, 2.685, 5.679], [3.378, 4.422, 9.047], [1.074, 7.456, 8.124], [0.328, 6.162, 5.358], [9.141, 1.09, 8.685], [9.542, 6.713, 6.236], [2.075, 2.021, 13.124], [3.537, 4.511, 7.452], [4.43, 3.5, 14.289], [5.576, 2.003, 11.866], [0.153, 4.989, 9.806], [3.166, 1.264, 7.843], [1.465, 8.93, 7.483], [10.336, 3.409, 13.829], [3.49, 7.952, 11.266], [2.218, 7.992, 5.158], [10.299, 0.834, 12.568], [6.885, 2.919, 11.85], [8.254, 5.712, 6.123], [0.473, 2.948, 11.316], [6.946, 0.243, 7.059], [0.531, 2.326, 12.834], [10.133, 9.585, 22.999], [3.13, 3.087, 21.431], [8.379, 5.491, 23.426], [8.382, 1.677, 21.911], [10.128, 3.09, 21.428], [4.881, 1.677, 21.914], [3.11, 1.758, 14.93], [8.418, 1.941, 19.802], [3.13, 8.335, 21.414], [1.382, 10.729, 23.431], [8.276, 6.98, 19.769], [8.385, 10.734, 23.432], [10.132, 5.808, 21.612], [6.632, 9.586, 23.003], [6.63, 11.062, 21.622], [1.383, 6.923, 21.894], [4.85, 9.17, 17.097], [3.095, 1.292, 17.934], [4.878, 10.733, 23.437], [1.947, 4.418, 18.858], [10.137, 8.336, 21.412], [3.132, 4.341, 23.012], [6.631, 4.344, 23.007], [8.379, 3.048, 23.383], [3.035, 2.774, 19.323], [10.13, 4.342, 23.01], [10.133, 11.062, 21.616], [3.731, 6.449, 17.222], [4.934, 0.601, 17.74], [8.341, 5.785, 18.093], [4.883, 3.046, 23.388], [9.932, 1.621, 17.722], [6.633, 8.265, 19.309], [1.382, 1.676, 21.91], [8.121, 11.042, 18.393], [7.651, 10.446, 16.546], [1.381, 8.287, 23.37], [10.135, 3.168, 19.199], [1.382, 5.485, 23.428], [3.256, 5.966, 19.11], [10.494, 9.073, 15.679], [1.507, 6.983, 19.731], [6.632, 5.809, 21.606], [8.384, 8.293, 23.365], [6.627, 3.088, 21.427], [3.133, 5.806, 21.614], [0.912, 10.676, 16.69], [8.382, 6.926, 21.892], [4.138, 0.403, 13.449], [4.883, 5.49, 23.428], [4.565, 4.332, 19.265], [3.131, 9.584, 23.002], [1.228, 2.017, 19.815], [8.749, 9.765, 15.144], [1.377, 3.042, 23.384], [4.902, 7.097, 19.742], [4.93, 1.659, 15.955], [0.877, 9.559, 18.295], [6.633, 8.339, 21.413], [7.858, 10.29, 13.248], [4.667, 8.086, 14.382], [6.301, 10.207, 19.01], [6.57, 2.083, 17.774], [9.881, 0.946, 15.3], [4.885, 8.292, 23.365], [7.268, 8.224, 14.963], [6.423, 3.44, 19.35], [3.131, 11.06, 21.618], [9.906, 6.924, 17.668], [4.944, 1.858, 19.737], [4.882, 6.925, 21.893], [10.377, 8.146, 19.166], [8.49, 5.712, 14.021], [5.234, 7.45, 16.281], [6.874, 7.215, 17.561], [9.912, 2.825, 15.803], [5.274, 9.886, 11.45], [8.345, 4.366, 19.509], [6.182, 3.366, 16.038], [5.772, 5.519, 14.882], [1.32, 5.796, 16.182], [6.643, 4.6, 17.533], [1.506, 2.477, 15.919], [9.754, 4.247, 17.343], [2.026, 8.71, 13.799], [6.226, 8.876, 13.474], [8.646, 9.323, 19.108], [1.138, 10.188, 10.448], [2.504, 10.501, 15.561], [7.921, 3.193, 15.289]]}, "run_times": ["melt and quench of 2 cells with the learned potential PET-MAD, 64 runs (162 atoms): 2,123 to 4,220 s each on 4 vCPUs (AMD EPYC, Intel Xeon).", "r²SCAN relaxation, 127 runs (162 atoms): 100 to 1,238 s each on 16 vCPUs (AMD EPYC, Intel Xeon).", "HSE06 single point, 4 runs (162 atoms): 411 to 592 s each on 16 vCPUs (AMD EPYC)."]}